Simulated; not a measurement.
{"formula": "C8H2Mn2O6", "space_group": "R-3", "property": "electronic permittivity and Born charges", "method": {"name": "HSE06 perturbation theory, with the ions held, on the structure from r²SCAN+rVV10, in its magnetic order", "program": "dft", "known_error": "In our tests of HSE06 on 15 magnetic insulators, beside four in which it gave no value or didn't finish, the electronic permittivity was typically 6% from the measured one, and no crystal's mean error was much over 10%, except in two compounds of Eu, whose values were 20 and 51% too high, but no tested crystal was molecular or hydrogen-bonded."}, "notes": ["The indices and the reflectance, at normal incidence, hold well below the gap and above the vibrations, and the polarisability is by Clausius and Mossotti's relation. A single permittivity is a mean over directions, and the single index and the reflectance follow from the mean electronic permittivity. The principal indices are listed lowest first, and the birefringence is their spread.", "Tensors have x along a and y in the plane of a and b, and a Born tensor is that of the atom at its site's listed position, with a row for each direction of the field. An element's sites are numbered in the structure's order.", "The structure's stability wasn't tested in HSE06.", "The remaining notes are on the crystal's structure and ground state.", "Without a U, the gap in r²SCAN+rVV10 of a compound with moments on an open d shell can be several times too narrow.", "r²SCAN+rVV10 can choose the wrong magnetic order, or give one to a crystal that really has none."], "structure": {"cell": {"a": 26.201, "c": 7.004}, "sites": [["Mn", "18f", 0.0276, 0.3822, 0.3642], ["H", "18f", 0.0287, 0.5254, 0.6638], ["C", "18f", 0.0067, 0.4605, 0.8815], ["C", "18f", 0.0099, 0.5548, 0.9243], ["C", "18f", 0.016, 0.4222, 0.748], ["C", "18f", 0.016, 0.5144, 0.8118], ["O", "18f", 0.0082, 0.3728, 0.8105], ["O", "18f", 0.0203, 0.6057, 0.8445], ["O", "18f", 0.0312, 0.4383, 0.5779]], "relaxed_in": "r²SCAN+rVV10", "starting_structure": "a measured one from the Crystallography Open Database"}, "values": {"electronic_permittivity": 1.94, "refractive_index": 1.39, "principal_refractive_indices": [1.364, 1.364, 1.449], "birefringence": 0.084, "reflectance_below_the_gap": 0.027, "electronic_polarisability_Å3_per_formula_unit": 26.4, "electronic_permittivity_tensor": [[1.86, 0, 0], [0, 1.86, 0], [0, 0, 2.1]], "born_charges_e": [{"site": "Mn", "mean": 2.41, "tensor": [[2.48, -0.6, 0.07], [-0.61, 2.11, -0.23], [0.13, 0.31, 2.64]]}, {"site": "H", "mean": 0.12, "tensor": [[0.14, -0.02, 0], [-0.05, 0.12, 0.06], [0.06, 0.06, 0.1]]}, {"site": "C1", "mean": -0.44, "tensor": [[-0.32, 0.49, 0.17], [0.36, -0.6, -0.2], [0.57, -0.9, -0.41]]}, {"site": "C2", "mean": 0.81, "tensor": [[0.32, -0.9, 0.32], [-0.8, 2.03, -0.62], [0.68, -1.46, 0.08]]}, {"site": "C3", "mean": 2.26, "tensor": [[1.02, -1.11, -0.73], [-1.26, 2.56, 0.17], [-0.83, -0.13, 3.18]]}, {"site": "C4", "mean": -0.12, "tensor": [[-0.14, -0.03, 0.13], [0.26, -0.36, -0.35], [-0.55, 0.89, 0.15]]}, {"site": "O1", "mean": -1.64, "tensor": [[-1.06, 0.9, 0.07], [0.88, -2.63, 0.17], [0.21, 0.27, -1.23]]}, {"site": "O2", "mean": -1.8, "tensor": [[-1.05, 1.03, -0.56], [0.94, -2.84, 0.8], [-0.75, 1.06, -1.51]]}, {"site": "O3", "mean": -1.59, "tensor": [[-0.74, 0.36, 0.62], [0.4, -1.03, -0.13], [0.58, -0.1, -2.99]]}]}, "ground_state": {"method": "r²SCAN+rVV10", "program": "dft", "energy_above_hull_meV_per_atom": 270, "magnetic_order": "antiferromagnetic"}, "run_times": {"this_property": ["HSE06 single point (108 atoms, 2 k-points, spin-polarised): 89 s on 16 vCPUs (AMD EPYC).", "HSE06 DFPT permittivity and Born charges with their ground state (108 atoms, 2 k-points, further k-points of its own for the field's response, spin-polarised): 66 min on 32 vCPUs (Intel Xeon).", "Together these used 36 vCPU-hours."]}}